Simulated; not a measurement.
{"material": "amorphous Al₅₈Sc₂₂Si₂₀ oxide", "family": "amorphous high-κ oxides", "design": {"base": "Al", "second": "Si", "second_percent": 20, "third": "Sc", "third_percent": 22, "fourth": null, "fourth_percent": 0, "nitrogen": 0}, "nominal_atomic_percent": {"Al": 22.31, "O": 61.54, "Sc": 8.46, "Si": 7.69}, "method": "One cell of this glass, which learned potentials quenched from the melt and DFT then relaxed. One cell's values scatter about the glass's. Springs kept the hot anions from pairing. So fast a quench leaves more disorder than a real glass has, and the composition may really crystallise or unmix. VASP then calculated the cells in r²SCAN+rVV10 at one k-point, without spin. A learned potential proposes how the ions follow a strain or a field, and directions in which it slides are pinned. That can leave one cell's modulus a fifth too high. The moduli are Voigt's averages, an upper bound. Neighbours are counted within 1.32 times the cation's usual distance to its three nearest anions, and their means are over the cations. The mean bond length averages each kind of bond's median. The formation energy is from the elements' crystals and molecules, with no correction. The electrons' responses are plain r²SCAN's. The spectrum is of independent electrons on a finer mesh, with the empty bands raised by HSE06's shift. Tauc's line is fitted where α is 30,000 to 200,000 per cm, and no gap is given where it ends well below the cells' lowest transitions. The index is at 633 nm, from ε∞ in a finite field, with that spectrum's dispersion.", "check_against_measurements": {"summary": "Against measurements on dense films and bulk glasses of oxides and oxynitrides, this method's mean error, and its root-mean-square error in a change, were: density 1% low and 5% (45 cases); Young's modulus 18% low and 21% (29 cases); index 1% high and 3% (34 cases); dielectric constant κ 3% low and 37% (76 cases); Tauc gap 13% low and 23% (31 cases, and 1 with no value). Over amorphous materials of all sorts, they were 1% high and 2% for 50 bond lengths, and 1% high and 13% for 53 coordination numbers. No formation energy or thermal conductivity was compared.", "properties": {"density": {"bar": "met", "least_change_taken_as_resolved": "12%"}, "Young's modulus": {"bar": "missed, with an error in a change of 21% (23% among films), against a bar of 11% and 64% for predicting no change", "least_change_taken_as_resolved": "26%"}, "refractive index": {"bar": "missed, with an error in a change of 4.1% among films, against a bar of 3.5% and 19% for predicting no change", "least_change_taken_as_resolved": "7%"}, "dielectric constant κ": {"bar": "missed, with an error in a change of 37% (45% among films), against a bar of 15% and 90% for predicting no change", "least_change_taken_as_resolved": "57%"}, "Tauc gap": {"bar": "missed, with an error in a change of 23%, against a bar of 9% and 39% for predicting no change", "least_change_taken_as_resolved": "26%"}, "mean bond length": {"bar": "missed, with an error in a change of 2.7% among films, against a bar of 2% and 22% for predicting no change", "least_change_taken_as_resolved": "4%"}, "mean coordination number": {"bar": "missed, with an error in a change of 13% (15% among films), against a bar of 10% and 69% for predicting no change", "least_change_taken_as_resolved": "17%"}}}, "atoms_in_the_cell": {"Al": 23, "O": 64, "Sc": 9, "Si": 8}, "density_g_per_cm3": 2.864, "youngs_modulus_gpa": 107.126, "mean_coordination": 4.6, "mean_bond_length_angstrom": 1.853, "formation_energy_ev_per_atom": -3.272, "static_dielectric_constant": 7.703, "refractive_index": 1.672, "tauc_gap_ev": 5.79, "bulk_modulus_gpa": 68.164, "shear_modulus_gpa": 43.263, "electronic_dielectric_constant": 2.747, "hse06_gap_between_levels_at_gamma_ev": 5.312, "failures": [], "structure_from_the_learned_potential": {"cubic_cell_side_angstrom": 10.952, "positions_angstrom": {"Al": [[6.121, 0.569, 1.381], [10.699, 6.417, 4.177], [9.974, 8.831, 0.025], [0.974, 8.271, 6.307], [0.554, 6.899, 8.99], [9.07, 3.8, 3.931], [0.69, 1.397, 7.392], [0.42, 0.553, 1.489], [5.444, 6.925, 10.275], [2.061, 5.467, 5.742], [6.358, 7.773, 4.21], [4.631, 2.296, 10.529], [7.349, 1.947, 10.046], [6.023, 4.631, 8.862], [5.987, 4.59, 3.93], [10.868, 6.179, 0.981], [9.539, 3.225, 0.666], [7.128, 2.812, 2.41], [8.193, 8.507, 7.998], [4.565, 4.869, 1.367], [4.741, 3.842, 6.396], [5.404, 9.988, 6.781], [3.484, 8.775, 5.268]], "O": [[8.952, 0.094, 4.596], [7.238, 1.961, 0.864], [0.168, 8.029, 7.786], [1.374, 5.252, 1.298], [0.283, 0.748, 5.798], [10.587, 1.889, 0.812], [4.682, 8.363, 6.598], [2.098, 9.575, 6.289], [6.188, 4.605, 7.109], [2.391, 1.186, 7.021], [9.337, 5.416, 4.568], [10.909, 9.816, 1.116], [6.888, 5.803, 9.852], [10.127, 2.543, 4.403], [7.498, 8.772, 5.123], [9.19, 9.338, 9.387], [4.828, 3.558, 4.71], [8.088, 0.76, 8.99], [4.454, 1.798, 1.282], [10.737, 0.422, 8.49], [6.528, 8.009, 2.468], [10.669, 7.015, 2.512], [4.364, 8.151, 9.443], [2.145, 0.461, 1.312], [6.37, 8.381, 10.854], [4.499, 10.855, 8.114], [5.683, 0.697, 10.435], [8.636, 3.223, 10.046], [0.433, 5.255, 6.301], [6.003, 3.034, 9.536], [0.068, 8.032, 4.811], [9.056, 4.22, 7.278], [7.364, 10.266, 1.334], [0.56, 3.081, 7.779], [8.725, 8.013, 0.888], [0.302, 0.288, 3.322], [4.774, 2.141, 6.824], [6.666, 0.125, 5.97], [4.291, 10.573, 5.412], [3.247, 4.678, 6.806], [2.166, 6.282, 8.967], [6.005, 4.235, 2.187], [2.347, 7.47, 2.268], [4.616, 8.022, 4.072], [9.771, 5.005, 0.377], [6.328, 1.327, 3.082], [8.292, 6.843, 7.633], [7.38, 3.535, 4.298], [3.452, 2.225, 9.147], [4.556, 10.328, 1.821], [10.699, 5.335, 8.812], [8.786, 3.489, 2.242], [4.707, 6.552, 0.861], [2.431, 9.453, 3.822], [4.572, 5.602, 8.998], [6.505, 6.091, 4.686], [2.444, 7.16, 6.038], [0.024, 7.401, 10.598], [6.623, 9.281, 8.061], [3.597, 5.141, 2.79], [3.407, 1.193, 3.6], [8.885, 9.968, 7.033], [3.921, 3.968, 10.946], [1.416, 5.584, 4.026]], "Sc": [[4.263, 8.264, 2.163], [0.798, 8.827, 2.897], [5.532, 9.822, 9.624], [2.226, 0.17, 5.009], [7.891, 5.506, 6.221], [2.9, 4.474, 9.278], [5.225, 1.36, 4.715], [8.805, 5.128, 9.572], [3.717, 7.145, 7.866]], "Si": [[10.317, 0.971, 4.483], [7.317, 8.683, 1.216], [3.527, 0.697, 2.048], [2.189, 5.852, 2.549], [9.278, 10.789, 8.526], [10.653, 4.395, 7.454], [3.78, 1.327, 7.817], [7.991, 10.24, 5.594]]}}, "structure_relaxed_by_dft": {"cubic_cell_side_angstrom": 10.965, "positions_angstrom": {"Al": [[6.162, 0.528, 1.449], [10.654, 6.558, 4.031], [9.916, 8.87, 10.934], [0.917, 8.359, 6.217], [0.48, 6.988, 8.837], [9.18, 3.854, 3.922], [0.687, 1.322, 7.406], [0.402, 0.582, 1.436], [5.479, 6.884, 10.218], [2.07, 5.544, 5.582], [6.304, 7.756, 4.303], [4.551, 2.209, 10.602], [7.307, 1.897, 10.112], [5.942, 4.541, 8.952], [6.095, 4.546, 4.038], [10.86, 6.274, 0.839], [9.532, 3.247, 0.629], [7.224, 2.773, 2.477], [8.272, 8.496, 7.944], [4.629, 4.743, 1.503], [4.745, 3.853, 6.441], [5.428, 9.92, 6.768], [3.458, 8.778, 5.246]], "O": [[8.931, 0.159, 4.61], [7.325, 1.903, 0.935], [10.913, 8.022, 7.592], [1.541, 5.522, 1.068], [0.288, 0.706, 5.776], [10.654, 1.965, 0.772], [4.732, 8.288, 6.498], [2.113, 9.592, 6.36], [6.211, 4.558, 7.208], [2.389, 1.132, 7.071], [9.383, 5.495, 4.529], [10.856, 9.878, 1.021], [6.87, 5.751, 9.882], [10.207, 2.564, 4.381], [7.481, 8.807, 5.126], [9.138, 9.367, 9.37], [4.956, 3.471, 4.769], [8.095, 0.808, 8.974], [4.493, 1.687, 1.341], [10.754, 0.339, 8.502], [6.582, 7.828, 2.543], [10.726, 7.108, 2.359], [4.519, 8.042, 9.269], [2.137, 0.357, 1.416], [6.126, 8.356, 0.141], [4.549, 10.781, 8.088], [5.791, 0.589, 10.528], [8.557, 3.248, 10.071], [0.532, 5.156, 6.251], [5.926, 2.964, 9.661], [0.027, 8.153, 4.69], [9.106, 4.261, 7.288], [7.367, 10.185, 1.512], [0.438, 2.972, 7.733], [8.657, 7.98, 0.765], [0.2, 0.28, 3.245], [4.685, 2.18, 6.96], [6.658, 0.136, 6.003], [4.311, 10.543, 5.425], [3.441, 4.999, 6.507], [2.162, 6.612, 8.938], [6.084, 4.224, 2.288], [2.436, 7.621, 2.218], [4.586, 8.053, 4.002], [9.864, 4.996, 0.298], [6.367, 1.324, 3.15], [8.283, 6.8, 7.703], [7.513, 3.542, 4.35], [3.396, 1.821, 9.369], [4.577, 10.289, 1.935], [10.781, 5.35, 8.765], [8.843, 3.535, 2.235], [4.468, 6.35, 0.648], [2.365, 9.529, 3.891], [4.496, 5.52, 9.069], [6.486, 6.078, 4.792], [2.362, 7.246, 5.903], [10.914, 7.463, 10.47], [6.677, 9.242, 8.042], [3.591, 5.23, 2.82], [3.423, 1.193, 3.663], [8.89, 10.011, 7.01], [3.898, 3.847, 0.194], [1.349, 5.7, 3.878]], "Sc": [[4.405, 8.26, 2.069], [0.826, 8.992, 2.848], [5.543, 9.777, 9.589], [2.268, 0.192, 5.111], [7.899, 5.481, 6.28], [2.915, 5.398, 10.348], [5.256, 1.337, 4.783], [8.821, 5.118, 9.487], [3.757, 6.968, 7.689]], "Si": [[10.333, 0.98, 4.465], [7.293, 8.614, 1.299], [3.532, 0.629, 2.135], [2.231, 6.024, 2.497], [9.257, 10.816, 8.512], [10.732, 4.368, 7.427], [3.757, 1.243, 7.928], [7.985, 10.284, 5.591]]}}, "run_times": ["melt and quench on the learned potential PET-MAD-S 1.6, 6 runs (99 to 104 atoms): 4,515 to 9,089 s each on 4 vCPUs (AMD EPYC).", "r²SCAN+rVV10 relaxation in VASP, 6 runs (99 to 104 atoms): 271 to 1,099 s each on 16 vCPUs (AMD EPYC, Intel Xeon).", "r²SCAN response to a field in VASP, 4 runs (99 to 104 atoms): 768 to 1,980 s each on 16 vCPUs (AMD EPYC, Intel Xeon).", "r²SCAN+rVV10 force constants in VASP, 4 runs (99 to 104 atoms): 465 to 578 s each on 16 vCPUs (AMD EPYC, Intel Xeon).", "r²SCAN+rVV10 elastic constants in VASP, 6 runs (99 to 104 atoms): 606 to 1,237 s each on 16 vCPUs (AMD EPYC, Intel Xeon).", "HSE06 levels in VASP, 4 runs (99 to 104 atoms): 117 to 178 s each on 16 vCPUs (AMD EPYC, Intel Xeon).", "r²SCAN optical spectrum in VASP, 4 runs (99 to 104 atoms): 389 to 767 s each on 16 vCPUs (AMD EPYC, Intel Xeon)."]}